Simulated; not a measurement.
{"formula": "LiGaI4", "space_group": "P2_1/c", "property": "orbital make-up of the electronic states", "method": {"name": "r²SCAN+rVV10, with Löwdin's projections of the states", "program": "our DFT code", "known_error": "In our tests on 61 crystals, our DFT code and VASP agreed within 0.05 eV on a centre and 1 point on a share nine times in ten, but another choice of orbitals often changes a share by 10 to 60% of itself, and typically moves a centre by 0.1 eV, or by 0.3 for an early metal's d and 0.7 for a metal's p."}, "notes": ["Our DFT code projects the states on free atoms' orbitals, made orthogonal by Löwdin's method, and our own script averages over energy, so counts and shares are approximate.", "A shell's centre is the mean energy of the middle 80% of its filled states, over all its element's atoms, and its marks are the means around their 10% and 90% points. Its count includes its share of the bonds, so a formally empty shell has one too.", "Energies are from the valence-band top, and states are counted down to −17 eV. A shell may have gaps between its marks, so its centre is a mean and needn't be a level. Weight in a distant band can pull a mark far out, and the centre too.", "The shares of the highest filled and the lowest empty state are means over any states that are degenerate with them. Those within 0.3 eV can differ, since a flatter band nearby can outweigh that state.", "The rest of the states lies in shells that aren't named, such as most elements' outer s, or in no orbital, as between the atoms. Most metals' empty p shells aren't projected on, so their neighbours' counts and shares take in part of that weight.", "These states are calculated without spin–orbit coupling, which would split I 5p.", "The remaining notes are on the crystal's structure and ground state.", "The gap of a halide in r²SCAN+rVV10 is typically 25 to 35% too narrow, by our tests.", "With spin–orbit coupling a gap in r²SCAN+rVV10 is usually too narrow, so it needn't be nearer the real one than the gap without."], "caution": "The crystal's structure or ground state is in some doubt; see the notes after the results.", "values": {"filled_shells": {"Ga 4s": {"electrons_per_atom": 1.1, "centre_eV": -6.76, "lower_mark_eV": -12.4, "upper_mark_eV": -5.4}, "Ga 4p": {"electrons_per_atom": 1.8, "centre_eV": null, "lower_mark_eV": null, "upper_mark_eV": -1.8}, "I 5p": {"electrons_per_atom": 5.3, "centre_eV": -1.44, "lower_mark_eV": -3.3, "upper_mark_eV": -0.3}}, "shares_within_0.3_eV_of_the_valence_band_top_percent": {"I 5p": 99, "the rest": 1}, "shares_within_0.3_eV_of_the_conduction_band_bottom_percent": {"I 5p": 49, "Ga 4s": 39, "Ga 4p": 1, "the rest": 11}, "shares_of_the_highest_filled_state_percent": {"I 5p": 99, "the rest": 1}, "shares_of_the_lowest_empty_state_percent": {"I 5p": 48, "Ga 4s": 40, "Ga 4p": 1, "the rest": 12}}, "structure": {"cell": {"a": 8.031, "b": 7.328, "c": 14.659, "beta": 92.67}, "sites": [["Li", "4e", 0.1465, 0.0071, 0.3776], ["Ga", "4e", 0.2974, 0.1743, 0.5986], ["I", "4e", 0.0623, 0.1727, 0.1866], ["I", "4e", 0.1892, 0.6537, 0.0674], ["I", "4e", 0.3129, 0.1704, 0.9436], ["I", "4e", 0.4313, 0.6859, 0.8053]], "relaxed_in": "r²SCAN+rVV10", "starting_structure": "a calculated one from the Materials Project"}, "ground_state": {"method": "r²SCAN+rVV10", "program": "our DFT code", "energy_above_hull_meV_per_atom": 0, "magnetic_order": "none"}, "notes_on_the_results": {"notes": ["Part of Ga 4p lies far down, among the s bands, which pull its lower mark down to −11.7 eV, and can pull its centre too, which comes out at −5.08 eV, so neither is given as a value.", "The remaining notes are on the crystal's structure and ground state.", "The ground state's band edges weren't searched for again with spin–orbit coupling, so its gap with that may be too wide."]}, "run_times": {"this_property": ["Our DFT code, r²SCAN+rVV10 single point with density of states (24 atoms, 36 k-points, 224-point k-mesh for the density of states): 81 s on 16 vCPUs (AMD EPYC)."]}}